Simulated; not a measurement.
{"film": "amorphous InGaZnO₄ of low density (4.75 g/cm³)", "defect": "one added H", "series": "Added H atoms in amorphous InGaZnO₄ of low density (4.75 g/cm³), from site to site", "method": "Plane-wave PAW DFT in our DFT code, at the one k-point (¼, ¼, ¼) and at the film's own fixed lattice. r²SCAN found the structures, with the middle of a smooth cutoff at 330 eV in the searches and then at 540 eV. HSE06, DD-PBE0 and HISS are single points at those structures, at 510 eV. DD-PBE0 has 1/ε∞ = 0.337 of exact exchange, by the film's calculated ε∞, and HISS is a double range-separated hybrid. An even number of electrons was relaxed without spin, and then tested for a lower magnetic state in r²SCAN, but in the hybrids only at saddles with a narrow gap. \"HSE06, relaxed\" is no single point, but has each structure converged again in HSE06. At each charge DFT relaxed starting structures about the site, and for a full shell that stayed there a learned potential proposed more. The lowest form at the site was taken, which needn't be the lowest in the cell. Where hops were searched, it then settled, step by step, into any lower minimum that it reaches with its electrons kept, either over less than 0.2 eV or, if that minimum is no hop away, by a way no higher than its lowest hop. Values are for the settled form unless they say otherwise. H was searched throughout one sphere, of radius 3.5 Å about an O, so its forms lie at different places. At +1 it's a hydroxyl. At −1 it was searched as H⁻ on metal, and separately as a hydroxyl beside two electrons that metals trap within 4.2 Å of the H, and a level takes the lower of those in each method unless it says otherwise. That second search mostly began by drawing two metals together as the O between them made way. It had no learned potential, hops or settling, so how fast its form arises is unknown, and charge 0 wasn't started from it. A hop moves an O or H by over 1.5 Å to another site, or changes what an H is bonded to. It keeps any trapped electrons at every minimum and saddle on its way, and in r²SCAN has a barrier back of at least 0.15 eV. Its barrier is r²SCAN's highest saddle over the start, with no zero-point energy or correction for images. Where it has several, those within 0.1 eV of that one were tested too, and some lower ones, as where its prefactor is large. Its rate adds the waiting time over any of them that lengthens the wait by a quarter or more in some method. An untested one may still be the slowest. A rate is along that one way, and counts no time in any minimum but the start. A hop's end may fall further. A single hop may be undone, so these aren't the activation energies of diffusion. Climbing-image nudged elastic bands (NEBs) ran towards the likeliest neighbouring minima. A saddle was sought at each hump, and any that converged was relaxed down both sides, until saddles, or NEBs with no hump, joined the two ends, or a few rounds had run. The lowest hops found are given, with each sort of end in turn. Rates are from harmonic transition-state theory with quantum modes and no thermal expansion, times Skodje and Truhlar's tunnelling factor for a parabolic barrier. A prefactor is one saddle's rate divided by exp(−barrier/kT), so it includes the zero-point energy, which the barrier leaves out. Every method's rate has r²SCAN's prefactor, in which any other mode within 15 cm⁻¹ of zero counts as 15. The modes are the whole cell's, at the lower cutoff. Structures and charges are r²SCAN's. In, Ga and Zn count as bonded to O within 2.65, 2.35 and 2.5 Å, and to H within 2.45, 2.2 and 2.25. A bond to O is broken or made if it passes that by 0.15 Å on both sides. Coordinates are in Å from the O, the vacant site, the H or the middle of two H.", "film's_making": "The film is modelled by 8 cubic, periodic and stoichiometric cells of 168 atoms, with no surface and no hydrogen of their own. A learned potential cooled each from a melt, at 10 K/ps from 1,900 to 700 K, in a swollen box that it then released, which left it less dense, with wider voids. r²SCAN relaxed the cells to zero pressure, though a cube keeps a shear stress of about 1 GPa, and aged them: it put a vacancy (neutral, and +2) or a proton at each O, or a hydride beside each metal atom, relaxed, undid that and relaxed again, and kept any form that was over 0.04 eV lower with no O–O or metal–metal bond. A wider search can still find lower ones. A sputtered or ALD film isn't made so, and its structure may differ.", "known_errors": "At 34 sites r²SCAN's search was repeated with twice the effort and another seed. Of their 50 lowest barriers, 37 stayed within 0.05 eV. The rest moved by a median of 24%, and three several-fold, mostly as the defect began in another form. At the full cutoff and with opposite finite differences, 12 hops' r²SCAN prefactors moved by 0.08 of a decade (root mean square; 20%), but the harmonic approximation itself wasn't tested. Converged again in cells eight times as large, in r²SCAN at the lower cutoff, 61 barriers moved by 0.10 eV (root mean square; 12% of their mean), and most where the defect rearranges the film widely. Nine more had saddles whose filled level lay over r²SCAN's conduction edge or within 0.3 eV of it, and at least four of those ionised. Even with their electrons kept at the defect, the nine fell by 25% on average (17% in HSE06 at those structures), and two by over 75%. At the same structures, 31 r²SCAN barriers differed in VASP by 0.05 eV (root mean square; 6%). Against the RPA at the same structures, 36 barriers of defects with H were on average 12% lower in r²SCAN, and 7 to 8% in HSE06 and DD-PBE0, while HISS's scattered by 12%. For 24 of bare vacancies, the root mean square difference was 5% in HSE06 and DD-PBE0, 10% in r²SCAN and 14% in HISS. ", "lab_check": "We found no measurement of single hops in a film, or of H⁻'s, so only H⁺'s long-range diffusion was tested. For H⁺ in crystalline In₂O₃, HSE06's diffusivity at 450 °C was 6 times the measured one, within our bar of 30 times, but its activation energy was 44% (0.21 eV) too high, which misses our bar of 25%. In amorphous InGaZnO₄, HSE06's diffusivity (a geometric mean of eight cells) was off from four measured ones by a factor of 12 (from the logarithms' root mean square), within the bar of 30, being about 12 times too low at 100 °C and 19 times too high at 400. Its activation energy was 54% (0.44 eV) over the slope through those four, which misses the bar of 25%, and the other methods' were 46 to 68% over. The search was widened after the first comparison, in which HSE06 had a factor of 14 and 61%. The four are from one study, by way of a later paper's figure, of films rich in H whose ratio we took to be 1:1:1, and don't lie on one line: deuterium's slope up to 200 °C is 0.89 eV, and H's from 300 °C is 1.29. In crystalline ZnO, where we set no bar as measured slopes disagree, HSE06's diffusivity at 300 °C was about 85 times two measured ones, which traps may lower. Models of films' anneals and transistors' drift that were built on like calculations have missed their tests against measurements.", "cell": {"atoms": "In24 Ga24 Zn24 O96", "side_Å": 13.65, "film's_density_g/cm³": 4.75}, "site": "cell 3, site 119, an O that was chosen at random, apart from its cell's others", "charges": [{"charge": "+1", "start": {"hydrogen_is": "a hydroxyl", "hydrogen": [{"nearest_O_Å": 0.98, "next_O_Å": 1.85, "between_those_O_Å": 2.63, "nearest_O's_metals": "Zn at 2.03 Å (4 O), Zn at 2.09 Å (4 O), In at 2.15 Å (5 O)", "Bader_charge_e": 0.62}]}, "search": "15 relaxations at neighbouring places, 22 NEBs and 29 saddles", "hops": [{"hop": "the proton moves to another O", "saddles_on_the_way": 1, "H_moves_Å": [1.5], "film's_change": {"furthest_move": "Zn by 0.48 Å"}, "saddle": {"its_unstable_mode_moves_most": "H", "hydrogen": [{"nearest_O_Å": 1.154, "next_O_Å": 1.35, "between_those_O_Å": 2.43, "nearest_O's_metals": "Ga at 1.89 Å (4 O), In at 2.11 Å (5 O), Zn at 2.46 Å (4 O)", "Bader_charge_e": 0.63}], "atoms_within_3.5_Å_of_the_moving_H_xyz": "H 0.00 0.00 0.00; O -0.94 0.58 0.33; O 1.30 -0.09 -0.35; Zn 1.27 1.55 0.78; O 0.35 -2.53 0.49; In -1.24 1.98 -1.23; O 0.81 2.53 -0.87; Ga -2.51 0.33 1.34; Zn 1.98 1.12 -1.78; In 2.65 -1.70 -0.41; In -1.74 -2.63 0.41; O -2.09 -1.27 2.11; Zn 1.12 -2.22 2.18; O -2.38 0.56 -2.39; O 2.13 1.25 2.39", "imaginary_wavenumber_cm⁻¹": 892}, "end": {"hydrogen_is": "a hydroxyl", "hydrogen": [{"nearest_O_Å": 0.982, "next_O_Å": 2.07, "between_those_O_Å": 2.76, "nearest_O's_metals": "Ga at 1.91 Å (4 O), In at 2.16 Å (5 O), Zn at 2.44 Å (4 O)", "Bader_charge_e": 0.62}]}, "end_over_the_start_eV": {"r²SCAN": 0.8, "HSE06": 0.84, "DD-PBE0": 0.85, "HISS": 0.88, "HSE06, relaxed": 0.84}, "barrier_eV": {"r²SCAN": 0.97, "HSE06": 1.04, "DD-PBE0": 1.1, "HISS": 1.16, "HSE06, relaxed": 1.04}, "barrier's_range_across_methods": {"eV": 0.19, "percent_of_their_mean": 18}, "zero-point_change_eV": -0.14, "rates": {"100 °C": {"prefactor_THz": 700.0, "log10_of_the_rate_per_second": {"r²SCAN": 1.8, "HSE06": 0.8, "DD-PBE0": 0.0, "HISS": -0.8, "HSE06, relaxed": 0.7}, "range_in_decades": 2.6, "H's_rate_over_D's": 3.1}, "250 °C": {"prefactor_THz": 240.0, "log10_of_the_rate_per_second": {"r²SCAN": 5.0, "HSE06": 4.3, "DD-PBE0": 3.8, "HISS": 3.2, "HSE06, relaxed": 4.3}, "range_in_decades": 1.8, "H's_rate_over_D's": 2.4}, "400 °C": {"prefactor_THz": 130.0, "log10_of_the_rate_per_second": {"r²SCAN": 6.9, "HSE06": 6.3, "DD-PBE0": 5.9, "HISS": 5.5, "HSE06, relaxed": 6.3}, "range_in_decades": 1.4, "H's_rate_over_D's": 2.1}}}, {"hop": "the proton moves to another O", "saddles_on_the_way": 3, "H_moves_Å": [3.5], "film's_change": {"furthest_move": "Zn by 1.02 Å", "move_over_0.5_Å": "1 Zn and 3 O", "bonds_broken": "2 In–O and 2 Zn–O", "bonds_made": "1 In–O and 3 Zn–O"}, "saddle": {"its_unstable_mode_moves_most": "H", "hydrogen": [{"nearest_O_Å": 1.14, "next_O_Å": 1.33, "between_those_O_Å": 2.4, "nearest_O's_metals": "Ga at 1.89 Å (4 O), Zn at 2.09 Å (4 O), Zn at 2.12 Å (4 O)", "Bader_charge_e": 0.6}], "atoms_within_3.5_Å_of_the_moving_H_xyz": "H 0.00 0.00 0.00; O -0.33 0.38 1.02; O -0.27 -0.55 -1.18; Zn -1.81 0.45 -0.44; Zn 1.14 -1.04 1.60; O 2.65 -0.15 0.54; Zn 2.40 0.71 -1.08; Ga 0.15 1.99 1.90; O 0.65 -2.70 0.61; Zn -0.35 0.50 -2.89; In 0.36 -2.50 -1.60; O -1.73 1.73 -2.12; O 1.53 0.75 -2.76; O -0.01 3.21 0.52", "imaginary_wavenumber_cm⁻¹": 732}, "end": {"hydrogen_is": "a hydroxyl", "hydrogen": [{"nearest_O_Å": 0.973, "next_O_Å": 2.11, "between_those_O_Å": 2.7, "nearest_O's_metals": "Ga at 1.95 Å (4 O), Zn at 2.12 Å (4 O), Zn at 2.23 Å (4 O)", "Bader_charge_e": 0.56}]}, "end_over_the_start_eV": {"r²SCAN": 1.04, "HSE06": 1.07, "DD-PBE0": 1.04, "HISS": 1.06, "HSE06, relaxed": 1.08}, "barrier_eV": {"r²SCAN": 1.23, "HSE06": 1.29, "DD-PBE0": 1.31, "HISS": 1.37, "HSE06, relaxed": 1.29}, "barrier's_range_across_methods": {"eV": 0.15, "percent_of_their_mean": 11}, "zero-point_change_eV": -0.11, "other_saddles_that_slow_it": [{"over_r²SCAN's_highest_eV": {"r²SCAN": -0.08, "HSE06": -0.08, "DD-PBE0": -0.11, "HISS": -0.13}, "imaginary_wavenumber_cm⁻¹": 66, "zero-point_change_eV": 0.01, "prefactor_THz": {"100 °C": 11.0, "250 °C": 13.0, "400 °C": 13.0}}], "rates": {"100 °C": {"prefactor_THz": 590.0, "log10_of_the_rate_per_second": {"r²SCAN": -2.5, "HSE06": -3.4, "DD-PBE0": -3.4, "HISS": -4.0, "HSE06, relaxed": -3.4}, "range_in_decades": 1.5, "H's_rate_over_D's": 1.3}, "250 °C": {"prefactor_THz": 250.0, "log10_of_the_rate_per_second": {"r²SCAN": 2.0, "HSE06": 1.3, "DD-PBE0": 1.3, "HISS": 0.9, "HSE06, relaxed": 1.4}, "range_in_decades": 1.1, "H's_rate_over_D's": 1.3}, "400 °C": {"prefactor_THz": 160.0, "log10_of_the_rate_per_second": {"r²SCAN": 4.4, "HSE06": 3.9, "DD-PBE0": 3.9, "HISS": 3.6, "HSE06, relaxed": 4.0}, "range_in_decades": 0.9, "H's_rate_over_D's": 1.2}}, "notes": ["Its rates, and H's over D's (in r²SCAN), count the other saddle given too, while the barrier and the prefactor beside them are those of r²SCAN's highest alone. A height over it is from single points at both saddles, as the search left them, with spin tested only at a narrow gap. Relaxed HSE06 takes HSE06's."]}, {"hop": "the proton moves to another O", "saddles_on_the_way": 2, "H_moves_Å": [2.64], "film's_change": {"furthest_move": "Zn by 1.15 Å", "move_over_0.5_Å": "1 Zn and 3 O", "bonds_broken": "3 In–O, 1 Ga–O and 2 Zn–O", "bonds_made": "1 In–O and 2 Zn–O"}, "saddle": {"its_unstable_mode_moves_most": "H", "hydrogen": [{"nearest_O_Å": 1.191, "next_O_Å": 1.28, "between_those_O_Å": 2.45, "nearest_O's_metals": "Zn at 2.06 Å (4 O), In at 2.12 Å (5 O), Zn at 2.13 Å (4 O), Zn at 2.43 Å (4 O)", "Bader_charge_e": 0.59}], "atoms_within_3.5_Å_of_the_moving_H_xyz": "H 0.00 0.00 0.00; O -0.26 0.35 1.11; O 0.51 -0.50 -1.06; Zn -0.27 2.19 -0.49; In 0.44 -1.60 1.54; In 2.47 0.30 -0.72; O 1.48 2.12 0.18; Zn -0.93 -0.23 -2.43; O 2.38 -1.09 0.89; Zn 1.36 1.45 1.95; O -0.87 1.64 -2.18; Zn 0.45 -2.47 -1.64; Zn -1.54 1.54 2.20; O -0.14 -3.09 0.14; O -1.85 -1.97 2.04; O -1.64 3.00 0.62", "imaginary_wavenumber_cm⁻¹": 922}, "end": {"hydrogen_is": "a hydroxyl", "hydrogen": [{"nearest_O_Å": 0.974, "next_O_Å": 2.07, "between_those_O_Å": 3.0, "nearest_O's_metals": "Zn at 2.08 Å (4 O), Zn at 2.09 Å (4 O), In at 2.18 Å (5 O)", "Bader_charge_e": 0.55}]}, "end_over_the_start_eV": {"r²SCAN": 0.87, "HSE06": 0.86, "DD-PBE0": 0.8, "HISS": 0.77, "HSE06, relaxed": 0.86}, "barrier_eV": {"r²SCAN": 1.3, "HSE06": 1.35, "DD-PBE0": 1.35, "HISS": 1.38, "HSE06, relaxed": 1.35}, "barrier's_range_across_methods": {"eV": 0.08, "percent_of_their_mean": 6}, "zero-point_change_eV": -0.1, "rates": {"100 °C": {"prefactor_THz": 1200.0, "log10_of_the_rate_per_second": {"r²SCAN": -2.5, "HSE06": -3.2, "DD-PBE0": -3.2, "HISS": -3.6, "HSE06, relaxed": -3.1}, "range_in_decades": 1.1, "H's_rate_over_D's": 4.6}, "250 °C": {"prefactor_THz": 380.0, "log10_of_the_rate_per_second": {"r²SCAN": 2.1, "HSE06": 1.5, "DD-PBE0": 1.6, "HISS": 1.3, "HSE06, relaxed": 1.6}, "range_in_decades": 0.8, "H's_rate_over_D's": 3.0}, "400 °C": {"prefactor_THz": 210.0, "log10_of_the_rate_per_second": {"r²SCAN": 4.6, "HSE06": 4.2, "DD-PBE0": 4.2, "HISS": 4.0, "HSE06, relaxed": 4.2}, "range_in_decades": 0.6, "H's_rate_over_D's": 2.4}}}]}, {"charge": "−1", "start": {"hydrogen_is": "H on metal", "hydrogen": [{"nearest_O_Å": 2.568, "its_metals": "Zn at 1.71 Å (4 O), In at 1.81 Å (4 O)", "Bader_charge_e": -0.4}]}, "search": "41 relaxations at neighbouring places, 29 NEBs and 38 saddles", "hops": [{"hop": "H moves among the metals", "saddles_on_the_way": 2, "H_moves_Å": [2.11], "film's_change": {"furthest_move": "O by 1.54 Å", "move_over_0.5_Å": "5 O and 1 Zn", "bonds_broken": "2 In–O and 3 Zn–O", "bonds_made": "2 In–O, 2 Ga–O and 1 Zn–O"}, "saddle": {"its_unstable_mode_moves_most": "H", "hydrogen": [{"nearest_O_Å": 2.418, "its_metals": "Zn at 1.65 Å (3 O), Zn at 1.67 Å (3 O)", "Bader_charge_e": -0.44}], "atoms_within_3.5_Å_of_the_moving_H_xyz": "H 0.00 0.00 0.00; Zn 1.06 -1.26 0.11; Zn 0.58 1.22 -0.98; O 0.48 -1.37 1.94; O -2.42 -0.57 0.05; O -1.25 1.37 -1.68; In -1.45 -0.72 1.91; O 2.14 1.90 0.11; O 1.83 0.51 -2.30; Ga -2.76 1.10 -0.71; O 1.14 -2.56 -1.35; O 2.97 -1.08 0.01; In -2.11 -1.94 -1.54", "imaginary_wavenumber_cm⁻¹": 43}, "end": {"hydrogen_is": "H on metal", "hydrogen": [{"nearest_O_Å": 2.435, "its_metals": "Zn at 1.67 Å (3 O), Zn at 1.71 Å (3 O)", "Bader_charge_e": -0.44}]}, "end_over_the_start_eV": {"r²SCAN": 0.4, "HSE06": 0.42, "DD-PBE0": 0.39, "HISS": 0.41, "HSE06, relaxed": 0.43}, "barrier_eV": {"r²SCAN": 0.67, "HSE06": 0.7, "DD-PBE0": 0.69, "HISS": 0.71, "HSE06, relaxed": 0.7}, "barrier's_range_across_methods": {"eV": 0.03, "percent_of_their_mean": 5}, "zero-point_change_eV": 0.01, "rates": {"100 °C": {"prefactor_THz": 2.2, "log10_of_the_rate_per_second": {"r²SCAN": 3.2, "HSE06": 2.9, "DD-PBE0": 3.0, "HISS": 2.8, "HSE06, relaxed": 2.9}, "range_in_decades": 0.4, "H's_rate_over_D's": 1.0}, "250 °C": {"prefactor_THz": 2.4, "log10_of_the_rate_per_second": {"r²SCAN": 5.9, "HSE06": 5.7, "DD-PBE0": 5.7, "HISS": 5.6, "HSE06, relaxed": 5.7}, "range_in_decades": 0.3, "H's_rate_over_D's": 1.0}, "400 °C": {"prefactor_THz": 2.5, "log10_of_the_rate_per_second": {"r²SCAN": 7.4, "HSE06": 7.2, "DD-PBE0": 7.2, "HISS": 7.1, "HSE06, relaxed": 7.2}, "range_in_decades": 0.2, "H's_rate_over_D's": 1.0}}}, {"hop": "from H on metal to a hydroxyl", "saddles_on_the_way": 2, "H_moves_Å": [1.9], "film's_change": {"furthest_move": "O by 0.84 Å", "move_over_0.5_Å": "1 O and 1 In", "bonds_broken": "1 In–O", "bonds_made": "1 In–O"}, "saddle": {"its_unstable_mode_moves_most": "H", "hydrogen": [{"nearest_O_Å": 1.544, "its_metals": "In at 1.87 Å (3 O), Zn at 2.02 Å (4 O)", "Bader_charge_e": -0.09}], "atoms_within_3.5_Å_of_the_moving_H_xyz": "H 0.00 0.00 0.00; O -0.97 0.82 0.89; In -0.58 -1.09 -1.40; Zn 1.79 -0.89 0.31; Ga -1.58 2.09 -0.22; O -0.11 2.32 -1.27; In -0.11 0.32 2.71; O 1.77 -0.16 2.14; O -2.29 -0.19 -2.15; O -1.47 -2.78 -0.60; O 1.30 -2.71 1.15; Zn 1.74 2.58 -0.82; O -1.42 -1.37 2.67; O 2.43 -1.87 -1.45", "imaginary_wavenumber_cm⁻¹": 1034}, "end": {"hydrogen_is": "a hydroxyl", "hydrogen": [{"nearest_O_Å": 0.985, "next_O_Å": 2.52, "between_those_O_Å": 2.76, "nearest_O's_metals": "Ga at 1.86 Å (4 O), In at 2.21 Å (5 O)", "Bader_charge_e": 0.51}], "trapped_electrons": {"of_the_highest_filled_level": "In with 3 O has 22% (and gains 0.83 e), Zn with 4 O has 13% (and gains 0.23 e)", "closest_of_those_metals": "In–Zn at 2.73 Å, against 3.24 in the perfect film"}}, "end_over_the_start_eV": {"r²SCAN": 0.1, "HSE06": 0.01, "DD-PBE0": 0.1, "HISS": 0.21, "HSE06, relaxed": -0.01}, "barrier_eV": {"r²SCAN": 0.98, "HSE06": 0.98, "DD-PBE0": 1.08, "HISS": 1.18, "HSE06, relaxed": 0.98}, "barrier's_range_across_methods": {"eV": 0.2, "percent_of_their_mean": 19}, "zero-point_change_eV": -0.1, "rates": {"100 °C": {"prefactor_THz": 4100.0, "log10_of_the_rate_per_second": {"r²SCAN": 2.4, "HSE06": 2.3, "DD-PBE0": 1.1, "HISS": -0.3, "HSE06, relaxed": 2.4}, "range_in_decades": 2.7, "H's_rate_over_D's": 2.9}, "250 °C": {"prefactor_THz": 1800.0, "log10_of_the_rate_per_second": {"r²SCAN": 5.8, "HSE06": 5.8, "DD-PBE0": 4.9, "HISS": 3.9, "HSE06, relaxed": 5.8}, "range_in_decades": 1.9, "H's_rate_over_D's": 2.0}, "400 °C": {"prefactor_THz": 1300.0, "log10_of_the_rate_per_second": {"r²SCAN": 7.8, "HSE06": 7.7, "DD-PBE0": 7.0, "HISS": 6.3, "HSE06, relaxed": 7.8}, "range_in_decades": 1.5, "H's_rate_over_D's": 1.7}}, "notes": ["Its prefactor is unusually large, as the modes are much softer at the saddle. The harmonic rate may be too high, or another of its saddles may limit it."]}]}], "note_on_the_runs": "A run of rough relaxations has up to four, with the time of all and the steps of the longest.", "run_times": ["rough r²SCAN relaxations of a search, in our DFT code, 15 runs (169 atoms): 217 to 751 s each on 8 vCPUs (AMD EPYC, Intel Xeon).", "rough r²SCAN bands, with their saddles and descents, in our DFT code, 51 runs (169 atoms): 211 to 6,063 s each on 8 vCPUs (AMD EPYC, Intel Xeon).", "r²SCAN saddle search and single point, in our DFT code, 5 runs (169 atoms): 298 to 367 s each on 8 vCPUs (AMD EPYC).", "single points in HSE06, DD-PBE0, HISS, with the search for lower states, in our DFT code, 9 runs (169 atoms): 40 to 61 s each on one H200.", "HSE06 saddle search and single point, in our DFT code, 5 runs (169 atoms): 31 to 45 s each on one H200.", "r²SCAN relaxation and single point, in our DFT code, 5 runs (169 atoms): 253 to 359 s each on 8 vCPUs (AMD EPYC).", "HSE06 relaxation and single point, in our DFT code, 5 runs (169 atoms): 25 to 32 s each on one H200.", "the whole cell's rough r²SCAN force constants, by finite differences, in our DFT code, 6 runs (169 atoms): 186 to 238 s each on one H200.", "single points in HSE06, DD-PBE0, HISS, with the search for lower states, in our DFT code (169 atoms): 54 s on one H100.", "the whole cell's rough r²SCAN force constants, by finite differences, in our DFT code, 3 runs (169 atoms): 193 to 224 s each on one H100.", "single points in r²SCAN, HSE06, DD-PBE0, HISS, with the search for lower states, in our DFT code, 4 runs (169 atoms): 43 to 73 s each on one H100."]}